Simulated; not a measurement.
{"formula": "GdCu(SeO3)2Cl", "space_group": "P-1", "property": "a calculation that gave no result", "of": {"calculation": "magnetocrystalline anisotropy", "settings": {"functional": "r2SCAN", "self-consistent": true}}, "method": {"name": "magnetocrystalline anisotropy, for the crystal as relaxed in r²SCAN+U (U = 3 eV on Cu)", "program": "dft"}, "notes": ["The remaining notes are on the crystal's structure and ground state.", "In our tests on ten oxides and oxychlorides of divalent Cu, the gap in r²SCAN with a U missed measured ones by 0.4 eV on average, and was from 1.0 too narrow to 0.4 too wide.", "r²SCAN+U can choose the wrong magnetic order, or give one to a crystal that really has none."], "caution": "The crystal's structure or ground state is in some doubt; see the notes after the results.", "structure": {"cell": {"a": 7.05, "b": 9.174, "c": 12.031, "alpha": 70.33, "beta": 72.88, "gamma": 70.58}, "sites": [["Gd", "2i", 0.2338, 0.1129, 0.4298], ["Gd", "2i", 0.2476, 0.4161, 0.086], ["Cu", "2i", 0.0745, 0.6494, 0.3465], ["Cu", "2i", 0.4202, 0.8756, 0.1612], ["Se", "2i", 0.0329, 0.9073, 0.7476], ["Se", "2i", 0.0842, 0.2351, 0.9037], ["Se", "2i", 0.4429, 0.2348, 0.592], ["Se", "2i", 0.4717, 0.5641, 0.7478], ["Cl", "2i", 0.1061, 0.6206, 0.5388], ["Cl", "2i", 0.4374, 0.8547, 0.9681], ["O", "2i", 0.0167, 0.3521, 0.0016], ["O", "2i", 0.0088, 0.0003, 0.6017], ["O", "2i", 0.0673, 0.622, 0.1926], ["O", "2i", 0.111, 0.2196, 0.2356], ["O", "2i", 0.1277, 0.9605, 0.1746], ["O", "2i", 0.2021, 0.206, 0.6184], ["O", "2i", 0.3133, 0.2718, 0.8267], ["O", "2i", 0.3595, 0.3246, 0.2787], ["O", "2i", 0.3697, 0.596, 0.3018], ["O", "2i", 0.4366, 0.9274, 0.3067], ["O", "2i", 0.4564, 0.8557, 0.5236], ["O", "2i", 0.4563, 0.5074, 0.9006]], "relaxed_in": "r²SCAN+U (U = 3 eV on Cu)", "starting_structure": "a measured one from the Crystallography Open Database"}, "ground_state": {"method": "r²SCAN+U", "program": "dft", "energy_above_hull_meV_per_atom": 1, "magnetic_order": "ferrimagnetic", "kind_of_order_is_decided_in_this_method": false}, "notes_on_the_results": {"notes": ["The anisotropy is not settled, since the spins' response to spin–orbit coupling comes out unstable. An unstable response may be the method's fault, or the calculated collinear order may be no minimum.", "The remaining notes are on the crystal's structure and ground state.", "The magnetic order is undecided, since the lowest states are too close to rank with confidence. Its opposed Gd and Cu moments are equal, as in an antiferromagnet, and it counts as ferrimagnetic only because no symmetry relates their sites."]}, "run_times": {"this_calculation": ["r²SCAN single point with force-theorem magnetic anisotropy, stopped by an error, 3 runs (44 atoms, 18 k-points, spin-polarised): 3.2 to 6.2 min each on 16 vCPUs (AMD EPYC), summing to 13 min."]}}